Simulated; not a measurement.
{"formula": "Mg3MnTe4", "space_group": "Pmn2_1", "property": "lattice thermal conductivity", "of": {"temperature_K": 600}, "method": {"name": "the phonons' Boltzmann equation with three-phonon, four-phonon and isotope scattering but none by spins, and wave-like tunnelling between branches, on forces from r²SCAN+rVV10", "program": "The DFT code, phono3py 4.13 and FourPhonon 1.3, with our own scripts for the force constants", "known_error": "In our tests near 300 K, some in PBEsol, crystals that were too anharmonic for this method or had imaginary modes came out at 0.3 to 4 times the measured value."}, "notes": ["The crystal is taken as perfectly ordered, and any mixing of its elements on one kind of site, as in a solid solution, would usually lower the conductivity, and greatly if their masses differ widely.", "An element's sites are numbered in the order in which the structure lists them.", "Wavevectors q are in the reciprocal axes of the conventional cell.", "The values leave out spin–orbit coupling.", "The remaining notes are on the crystal's structure and ground state.", "Without a U, the gap in r²SCAN+rVV10 of a compound with moments on an open d shell can be several times too narrow.", "With spin–orbit coupling a gap in r²SCAN+rVV10 is usually too narrow, so it needn't be nearer the real one than the gap without.", "r²SCAN+rVV10 can choose the wrong magnetic order, or give one to a crystal that really has none."], "caution": "Some of these results are doubtful; see the notes after them.", "values": {"conductivity_W_per_m_K": null}, "structure": {"cell": {"a": 9.067, "b": 7.847, "c": 7.399}, "sites": [["Mg", "2a", 0, 0.1649, 0], ["Mg", "4b", 0.2496, 0.3327, 0.4995], ["Mn", "2a", 0, 0.8326, 0.4994], ["Te", "2a", 0, 0.161, 0.6224], ["Te", "2a", 0, 0.8318, 0.1298], ["Te", "4b", 0.2468, 0.6688, 0.622]], "relaxed_in": "r²SCAN+rVV10", "starting_structure": "a calculated one from the Alexandria database"}, "ground_state": {"method": "r²SCAN+rVV10", "program": "dft", "energy_above_hull_meV_per_atom": 14, "magnetic_order": "antiferromagnetic"}, "notes_on_the_results": {"notes": ["The conductivity isn't settled, since in displacements as large as thermal motion's at 600 K the cubic forces are 32.3% of the harmonic ones, and we trust force constants of the lattice at rest only up to 30%. Its phonons' widths are on average 3.7% of their frequencies. The fitted force constants give no imaginary phonon.", "The solution itself came to 3.64 W/(m K), as a mean over directions. That and the figures below may be far off, and count as no values. In our tests, crystals that were too anharmonic mostly came out at 0.4 to 0.9 times their measured conductivities, but CuI at 4 times. The force constants were fitted to the forces in 46 randomly displaced supercells, with Born charges found by perturbation theory with PBEsol+U, on the crystal as relaxed in that, with a U of 3.9 eV on Mn.", "By direction, the solution came to 3.49 W/(m K) along a, 3.51 along b and 3.91 along c.", "The forces are those of the antiferromagnetic state that was calculated, at 0 K. Its spins then have less symmetry than the crystal, so the fit averages the force constants over their domains, and misses the harmonic forces by 0.6%. Heat that the spins carry is left out, and so is their scattering of phonons. That scattering would lower the lattice's part, above all where the spins are disordered. In our test at 300 K, MnF₂, MnO and MnTe, and NiO and Fe₂O₃ with a U, came out at 0.7 to 1.4 times their measured conductivities, but Cr₂O₃ at 3.4 times.", "The heat capacity is 1.24 MJ/(m³ K). In displacements as large as classical thermal motion's, the cubic forces are 32% of the harmonic ones. The strongest bonds set that figure, which says little of a loosely held atom. Over all the modes, most of which carry little heat, the phonons' widths are on average 3.7% of their frequencies, and would be 1.1% without four-phonon scattering. Four-phonon collisions make 37% of the scattering of those that carry the heat.", "Half of the heat is carried by phonons below 29 cm⁻¹, and nine tenths below 69, in a spectrum that reaches 282 and whose widest gap runs from 122 to 183. Half is carried by free paths of over 57 nm, in modes that hold 1.2% of the heat capacity. Half is carried by phonons that are faster than 1.7 km/s, and half by those that live longer than 37 ps. These medians follow whichever modes still carry the heat, so more scattering can raise them.", "By frequency, 24% of the heat is carried below 20 cm⁻¹, and from there, in steps of 10 cm⁻¹, the shares are 27, 17, 9, 8, 5, 3 and 3%, with 4% above 90. By branch, counted from the lowest at each wavevector, the first 6 carry 21, 25, 22, 3, 2 and 2%, and the other 42 together 25%.", "These are the 8 modes with the largest shares of the heat on this mesh of 441 wavevectors, each with its number of equivalent wavevectors, its frequency, speed and lifetime, and their joint share: branch 3 at q = (0, 0, 1/9), ×2, 20 cm⁻¹, 4.0 km/s, 120 ps, 3.2%; branch 3 at q = (0, 1/7, 1/9), ×4, 29 cm⁻¹, 3.6 km/s, 69 ps, 3.0%; branch 3 at q = (1/7, 0, 1/9), ×4, 26 cm⁻¹, 3.5 km/s, 74 ps, 2.9%; branch 3 at q = (1/7, 1/7, 1/9), ×8, 34 cm⁻¹, 3.3 km/s, 39 ps, 2.6%; branch 2 at q = (1/7, 0, 1/9), ×4, 14 cm⁻¹, 2.1 km/s, 190 ps, 2.5%; branch 3 at q = (1/7, 0, 0), ×2, 20 cm⁻¹, 3.6 km/s, 91 ps, 2.2%; branch 3 at q = (0, 1/7, 0), ×2, 22 cm⁻¹, 3.6 km/s, 75 ps, 2.2%; branch 3 at q = (1/7, 1/7, 0), ×4, 29 cm⁻¹, 3.4 km/s, 49 ps, 2.0%. The modes nearest Γ also stand for the longer waves that the mesh misses, so their shares, and those of the lowest frequencies, depend on the mesh. The four-phonon rates are sampled at random, so the lifetime and share of a mode that is scattered mostly that way can be far off.", "It would be 67% higher without four-phonon scattering, 1% higher with one isotope of each element, and the same by relaxation times. Tunnelling between modes gives 5% of it, or 0.20 W/(m K), which is left out of the shares of the heat above. Our own correction for the longest sound waves, which phono3py's mesh samples poorly, gives 12% of the conductivity. In grains of 100 nm, whose walls scatter every phonon, it is 2.18 W/(m K), or 60% as much. That includes 0.20 W/(m K) of tunnelling, which was calculated again with the walls' scattering added to the modes' widths. Of the heat in those grains, tunnelling aside, half is carried below 40 cm⁻¹ and nine tenths below 82, and the lowest three branches carry 49%. With tunnelling, the conductivity within such a grain is 2.13 W/(m K) along a, 2.13 along b and 2.28 along c. Tunnelling isn't calculated again for the mean values without four-phonon scattering and with one isotope of each element, but is held at 0.20 W/(m K).", "By the fitted force constants, the lowest optical mode at Γ is 37 cm⁻¹, moving the atoms mostly along a, with 77% of its kinetic energy on Te (68% on Te3) and 16% on Mn; and the lowest mode of the waves that double the cell, at q = (0, 1/2, 0), is 29 cm⁻¹, moving the atoms mostly along a, with 79% of its kinetic energy on Te (50% on Te3 and 14% on Te1) and 11% on Mn. Under 40 cm⁻¹ the fit can be off by tens of cm⁻¹, and can hide a weak instability. A mode can be low because its atoms are heavy, so these shares needn't show which atom is held most loosely.", "A separate calculation of its harmonic spectrum, by frozen waves, found no imaginary mode at its own wavevectors.", "The remaining notes are on the crystal's structure and ground state.", "The ground state's band edges weren't searched for again with spin–orbit coupling, so its gap with that may be too wide."]}, "run_times": {"this_property": ["Drawing of randomly displaced supercells: 2 s on 4 vCPUs (AMD EPYC).", "r²SCAN+rVV10 single point, 50 runs (spin-polarised): from 31 s (96 atoms, 4 k-points) to 3.4 min (128 atoms, 3 k-points) on 16 vCPUs, summing to 73 min.", "PBEsol+U single point, 2 runs (32 atoms, spin-polarised): 15 s (12 k-points) and 31 s (45 k-points) on 16 vCPUs (Intel Xeon).", "PBEsol+U relaxation (32 atoms, 12 k-points, spin-polarised, 4 steps): 50 s on 16 vCPUs (Intel Xeon).", "PBEsol+U single point with band energies, 2 runs (32 atoms, 45 k-points, spin-polarised): 48 s (bands at 5 k-points) and 2.3 min (bands at 56 k-points) on 16 vCPUs (Intel Xeon).", "PBEsol+U DFPT permittivity and Born charges with their ground state (32 atoms, 16 k-points, further k-points of its own for the field's response, spin-polarised): 4.1 min on 16 vCPUs (Intel Xeon).", "phono3py and FourPhonon, phonon Boltzmann transport with three-phonon scattering and randomly sampled four-phonon processes, after a fit of force constants to given forces (16 atoms, 441 three-phonon q-points): 3.8 min on 16 vCPUs (AMD EPYC).", "Together these used 23 vCPU-hours."]}}